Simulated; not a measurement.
{"formula": "Fe2ZrIn", "space_group": "Pmma", "property": "electric field gradients and quadrupole couplings", "method": {"name": "r²SCAN", "program": "dft", "known_error": "In our tests on 74 crystals, none a known magnet or with a U, 83 quadrupole couplings lay typically 10% from the measured ones, but small ones can be far off, and in four salts with nearly degenerate d orbitals Fe's Mössbauer splittings were mostly 1.6 to 3 times too large."}, "notes": ["The gradients are for atoms at rest. Vzz is the tensor's principal value of largest size. A coupling is the size of eQVzz/h, for the isotope's tabulated quadrupole moment Q (Stone, IAEA, INDC(NDS)-0833, 2021). A site's number counts its element's sites in the structure's order.", "Spin–orbit coupling is left out, which can move the gradients at and beside In. In our tests it moved some heavy elements' by next to nothing, and Bi's in Bi₂Se₃ by over half.", "The gradients are those of the magnetic state, whose order, uneven filling of the orbitals or slight distortion can give a site a gradient or an asymmetry that the structure's symmetry forbids. Where it makes a site's atoms differ, the largest is given. An NQR line leaves out the hyperfine field of that order, which would split it.", "The remaining notes are on the crystal's structure and ground state.", "r²SCAN puts the magnetic metals Cr, Fe and Co too low in energy beside many of their compounds, so one that has been made can seem unstable, most of all where that element is among its competing phases.", "r²SCAN can give a metal moments that are too large, or that the real one lacks, and can choose the wrong order."], "caution": "Some of these results are doubtful; see the notes after them.", "structure": {"cell": {"a": 4.937, "b": 3.962, "c": 6.968}, "sites": [["Fe", "2a", 0, 0, 0], ["Fe", "2f", 0.25, 0.5, 0.0956], ["Zr", "2f", 0.25, 0.5, 0.72], ["In", "2e", 0.25, 0, 0.363]], "relaxed_in": "r²SCAN", "starting_structure": "a calculated one from the Alexandria database"}, "values": {"sites": {"Fe1": {"Vzz_1e21_V_per_m2": 7.2, "asymmetry": 0.01}, "Fe2": {"Vzz_1e21_V_per_m2": 5.33, "asymmetry": 0.22}, "Zr": {"Vzz_1e21_V_per_m2": 5.08, "asymmetry": 0.43, "isotope": "91Zr", "quadrupole_coupling_size_MHz": 21.6, "highest_NQR_line_MHz": 6.27}, "In": {"Vzz_1e21_V_per_m2": 5.72, "asymmetry": 0.37, "Vzz_axis": "along a", "isotope": "115In", "quadrupole_coupling_size_MHz": 107, "highest_NQR_line_MHz": 17.6}}}, "ground_state": {"method": "r²SCAN", "program": "dft", "energy_above_hull_meV_per_atom": 75, "magnetic_order": "antiferromagnetic"}, "notes_on_the_results": {"notes": ["By Löwdin's projections, In's p orbital along the axis of Vzz holds 0.82 electrons, and the two across it 0.90 each on average. These counts move charge from anions to cations, so they compare only between sites with like neighbours, and to about 0.03 electron. In our tests an imbalance of under 0.2 electron followed the gradient poorly.", "At Fe1, Fe2 and Zr, a coarser mesh of k-points may change the gradient by up to a quarter, or by 0.04 × 10²¹ V/m² where it is small."]}, "run_times": {"this_property": ["r²SCAN single point with electric field gradients, 2 runs (16 atoms, spin-polarised): 32 s (330 k-points) and 62 s (704 k-points) on 16 vCPUs (AMD EPYC).", "r²SCAN single point (16 atoms, 330 k-points, spin-polarised): 42 s on 16 vCPUs (AMD EPYC).", "Together these used 36 vCPU-minutes."]}}